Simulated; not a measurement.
{"formula": "Pu2Os3Si", "space_group": "R-3m", "property": "electric field gradients and quadrupole couplings", "method": {"name": "r²SCAN", "program": "dft", "known_error": "These runs use the DFT code's usual PAW data, as the ground state did."}, "notes": ["The gradients are for atoms at rest. Vzz is the tensor's principal value of largest size. A coupling is the size of eQVzz/h, for the isotope's tabulated quadrupole moment Q (Stone, IAEA, INDC(NDS)-0833, 2021).", "Spin–orbit coupling is left out, which can move the gradients at and beside Pu and Os. In our tests it moved some heavy elements' by next to nothing, and Bi's in Bi₂Se₃ by over half.", "We haven't compared a gradient at Os with measurement, so the known error doesn't cover it.", "The gradients are those of the magnetic state, whose order, uneven filling of the orbitals or slight distortion can give a site a gradient or an asymmetry that the structure's symmetry forbids. Where it makes a site's atoms differ, the largest is given. An NQR line leaves out the hyperfine field of that order, which would split it.", "The remaining notes are on the crystal's structure and ground state.", "A partly filled 5f shell has several states in r²SCAN, and a calculation can end in one that is up to 0.1 eV per atom above the lowest, with another gap and another ranking of the magnetic orders. In our tests, r²SCAN's volumes for metals with moments on plutonium ran from 6% too small to 10% too large.", "The ground state's moments on plutonium are the spins alone, without the orbital moments that spin–orbit coupling brings. The real moments on plutonium, and their order, may be quite different, and in many such metals they vanish.", "DFT can miss strong correlation in the 5f bands of plutonium, so the real states at the Fermi level may be quite different.", "r²SCAN can give a metal moments that are too large, or that the real one lacks, and can choose the wrong order."], "caution": "Some of these results are doubtful; see the notes after them.", "values": {"sites": {"Pu": {"Vzz_1e21_V_per_m2": null}, "Os": {"Vzz_1e21_V_per_m2": -22.9, "asymmetry": 0.7, "Vzz_axis": "at 45° to its shortest bond (to Si)", "isotope": "189Os", "quadrupole_coupling_size_MHz": 477, "highest_NQR_line_MHz": 258}, "Si": {"Vzz_1e21_V_per_m2": -1.63, "asymmetry": 0.0}}}, "structure": {"cell": {"a": 5.485, "c": 12.059}, "sites": [["Pu", "6c", 0, 0, 0.376], ["Os", "9d", 0.5, 0, 0.5], ["Si", "3a", 0, 0, 0]], "relaxed_in": "r²SCAN", "starting_structure": "a calculated one from the Alexandria database"}, "ground_state": {"method": "r²SCAN", "program": "dft", "energy_above_hull_meV_per_atom": 46, "magnetic_order": "ferrimagnetic"}, "notes_on_the_results": {"notes": ["In 10²¹ V/m², Vzz comes out as +10.8 (asymmetry 0.00) at Pu. That isn't given as a value, since the f shell may be partly filled, and this calculation can't be relied on for which of its orbitals are filled.", "By Löwdin's projections in the DFT code, Os's d orbitals hold 6.95 electrons, and dxy + dx²−y² − (dxz + dyz)/2 − dz² is +0.17, with z along the axis of Vzz. These counts move charge from anions to cations, so they compare only between sites with like neighbours, and to about 0.03 electron. A positive imbalance makes Vzz more positive, but uneven p orbitals, which aren't counted, often outweigh it.", "At Si, a coarser mesh of k-points may change the gradient by up to a quarter, or by 0.04 × 10²¹ V/m² where it is small."]}, "run_times": {"this_property": ["r²SCAN single point with electric field gradients (6 atoms, 16×16×16 k-mesh, spin-polarised): 94 s on 16 vCPUs (Intel Xeon).", "r²SCAN single point with electric field gradients on a coarser k-mesh as a check (6 atoms, 13×13×13 k-mesh, spin-polarised): 88 s on 4 vCPUs (Intel Xeon).", "r²SCAN single point (6 atoms, 10×10×10 k-mesh, spin-polarised): 2.7 min on 4 vCPUs (AMD EPYC).", "Together these used 42 vCPU-minutes."]}}